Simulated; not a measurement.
{"formula": "MnPS", "space_group": "Pmn2_1", "property": "relaxed structure and formation energy", "method": {"name": "r²SCAN", "program": "dft", "known_error": "On magnetic metals in our tests, it missed measured formation enthalpies by 0.08 eV per atom and volumes by 2% on average. Its competing phases and elements may have used any of our builds. Put on one zero, their energies agreed within 0.13 meV per atom in nine of ten, but about one magnetic run in fifty ended in another state."}, "notes": ["A learned potential took the relaxation's first steps, and DFT finished it. No distortion of lower symmetry was looked for, except any that an order of spins or orbitals brings, so the crystal may be unstable against one.", "The hull is built from a list of measured and predicted phases of these elements, in the same method. Most of those were relaxed by a learned potential and then loosely by DFT, which in a few left the potential's cell as it was.", "In our tests the cohesive energies of 22 transition metals missed by 0.4 eV per atom on average, and a compound carries its elements' errors in proportion.", "The states at the Fermi level are averaged over about 0.1 eV.", "r²SCAN can give a metal moments that are too large, or that the real one lacks, and can choose the wrong order.", "r²SCAN's large moments on Mn made several metals' volumes over 5% too large in our tests."], "caution": "Some of these results are doubtful; see the notes after them.", "structure": {"cell": {"a": 3.598, "b": 4.841, "c": 5.994}, "sites": [["Mn", "2a", 0, 0.2552, 0], ["P", "2a", 0, 0.4274, 0.3893], ["S", "2a", 0, 0.0785, 0.6069]], "relaxed_in": "r²SCAN", "before_relaxation": {"source": "a calculated one from the Alexandria database", "space_group": "Pmn2_1", "cell": {"a": 2.871, "b": 4.886, "c": 5.628}, "sites": [["Mn", "2a", 0, 0.2422, 0], ["P", "2a", 0, 0.4271, 0.3615], ["S", "2a", 0, 0.0769, 0.6274]]}}, "values": {"formation_energy_eV_per_atom": -0.54, "energy_above_hull_meV_per_atom": 210, "cohesive_energy_eV_per_atom": 3.73, "band_gap_eV": 0.0, "states_at_fermi_level_per_eV_per_atom": 0.33, "unenhanced_sommerfeld_coefficient_mJ_per_K2_per_mol_of_atoms": 0.77, "density_g_per_cm3": 3.75, "volume_Å3_per_atom": 17.4, "magnetic_order": "antiferromagnetic", "kind_of_order_is_decided_in_this_method": false, "net_moment_μB_per_formula_unit": 0.0, "dimensions_of_bonding": 3, "is_polar": true, "nearest_neighbours_Å": {"P–S": 2.13, "Mn–P": 2.46}, "neighbours": {"Mn": "3 P (2 at 2.46 and 1 at 2.48 Å) and 3 S (2 at 2.50 and 1 at 2.51 Å) [MnP₃S₃ octahedron, angles 87 to 94°]", "P": "1 S at 2.13 Å and 3 Mn (2 at 2.46 and 1 at 2.48 Å)", "S": "1 P at 2.13 Å and 3 Mn (2 at 2.50 and 1 at 2.51 Å)"}, "shortest_distances_of_other_pairs_Å": {"Mn–Mn": 3.6}, "lowest_mixture_of_other_formulas": [{"formula": "MnS", "space_group": "F-43m", "share_of_atoms": 0.444, "formation_energy_eV_per_atom": -1.12, "structure_is_from": "the Materials Project"}, {"formula": "MnP4", "space_group": "P-1", "share_of_atoms": 0.37, "formation_energy_eV_per_atom": -0.347, "structure_is_from": "the Materials Project"}, {"formula": "MnPS3", "space_group": "C2/m", "share_of_atoms": 0.185, "formation_energy_eV_per_atom": -0.668, "structure_is_from": "the Materials Project"}], "energy_above_that_mixture_meV_per_atom": 210}, "notes_on_the_results": {"notes": ["The crystal's relaxation moved far from the starting structure.", "Through its 3 S, Mn shares corners with 6 Mn (Mn–S–Mn 92 to 117°). That count leaves out P.", "The formation energy is relative to antiferromagnetic δ-Mn (lower in r²SCAN than its usual form), black P (measured enthalpies usually start from red P or else from white P, which lies higher) and orthorhombic S₈.", "The MnS in the mixture lies 45 meV per atom below its usual form, which is in space group Fm-3m (COD 9008675).", "Another structure of this formula, one built by analogy with a form of CoPS, in space group P2_13, lies 3 meV per atom above the crystal, which counts as a tie, and its volume is about 2% larger.", "The magnetic order is undecided, since the lowest states are too close to rank with confidence."]}, "run_times": {"relaxation_and_ground_state": ["The learned potential PET-OMat, first guess at the structure, which DFT may not use (6 atoms): 13 s on 4 vCPUs (AMD EPYC).", "r²SCAN single point, 24 runs: from 8 s (6 atoms, 540 k-points, light settings) to 48 s (6 atoms, 1,008 k-points, spin-polarised) on 4 vCPUs (AMD EPYC), summing to 8.0 min.", "r²SCAN single point, 22 runs (spin-polarised): from 7 s (12 atoms, 240 k-points, light settings) to 54 s (24 atoms, 168 k-points, light settings) on 16 vCPUs (AMD EPYC), summing to 6.1 min.", "r²SCAN relaxation, 2 runs (6 atoms): 11 s (480 k-points, 2 steps) and 15 s (240 k-points, 9 steps) on 4 vCPUs (AMD EPYC).", "r²SCAN relaxation, 11 runs (spin-polarised): from 8 s (6 atoms, 420 k-points, 2 steps) to 33 s (12 atoms, 210 k-points, 15 steps) on 16 vCPUs (AMD EPYC), summing to 3.1 min.", "r²SCAN single point with band energies (12 atoms, 432 k-points, bands at 197 k-points, spin-polarised): 27 s on 16 vCPUs (AMD EPYC).", "Together these used 3.1 vCPU-hours."]}}